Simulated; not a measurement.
{"formula": "NiNb2Te2O10", "space_group": "P-1", "property": "effective masses", "method": {"name": "r²SCAN+U without spin–orbit coupling or phonons, as the bare bands' conductivity masses, averaged over each edge's carriers at 300 K", "program": "The DFT code and BoltzTraP2 26.3.1"}, "notes": ["A carrier's mass is the harmonic mean over directions.", "The distance to the next band is the least at one k-point, among the states within 0.1 eV of the edge.", "The moments are held in their order, which a real crystal may have lost at 300 K. Another order, even of nearly the same energy, can halve or double a heavy mass.", "These masses can depend strongly on the U, and with the same U two codes differed by a quarter in one of our tests. Real carriers in such a crystal may hop as small polarons, which are left out.", "The remaining notes are on the crystal's structure and ground state.", "In our tests on oxides of divalent Mn or Ni, the gap in r²SCAN with a U was mostly too narrow, by up to 1.8 eV.", "r²SCAN+U can choose the wrong magnetic order, or give one to a crystal that really has none."], "caution": "Some of these results are doubtful; see the notes after them.", "values": {"electron_mass_mₑ": 1.5, "electron_masses_by_direction_mₑ": {"at 18° from [11−1]": 1.0, "at 8° from [011]": 1.6, "at 23° from [1−10]": 2.5}, "electron_density_of_states_mass_mₑ": 1.5, "effective_density_of_conduction_states_at_300_K_per_cm3": 4.8e+19, "distance_to_the_next_conduction_band_of_its_spin_eV": 0.01, "hole_mass_mₑ": 7.3, "hole_masses_by_direction_mₑ": {"at 4° from a": 3.6, "at 23° from [01−1]": 10, "at 22° from [1−1−1]": 32}, "hole_density_of_states_mass_mₑ": 6.2, "effective_density_of_valence_states_at_300_K_per_cm3": 3.9e+20, "distance_to_the_next_valence_band_of_its_spin_eV": 0.0}, "structure": {"cell": {"a": 4.976, "b": 6.581, "c": 6.621, "alpha": 83.35, "beta": 71.04, "gamma": 68.72}, "sites": [["Ni", "1a", 0, 0, 0], ["Nb", "2i", 0.3535, 0.3814, 0.8713], ["Te", "2i", 0.2761, 0.2078, 0.4044], ["O", "2i", 0.019, 0.2995, 0.0345], ["O", "2i", 0.28, 0.4006, 0.5975], ["O", "2i", 0.3072, 0.9693, 0.6722], ["O", "2i", 0.3259, 0.8681, 0.1547], ["O", "2i", 0.3967, 0.4153, 0.1794]], "relaxed_in": "r²SCAN+U (U = 2.4 eV on Ni)", "starting_structure": "a calculated one from the Open Quantum Materials Database"}, "ground_state": {"method": "r²SCAN+U", "program": "dft", "energy_above_hull_meV_per_atom": 10, "magnetic_order": "antiferromagnetic"}, "notes_on_the_results": {"notes": ["The magnetic cell is twice as large as the crystal's primitive cell. That folds the bands, so the next band can be the same one, brought from another wavevector.", "The remaining notes are on the crystal's structure and ground state.", "In rougher runs, whose k-points may differ, another magnetic order lies only 1.9 meV per Ni above the one that is given, and has a gap in r²SCAN+U that is about 0.3 eV narrower."], "on_the_method": {"known_error": "We have no test on magnets or on bands as narrow as its holes', whose masses depend strongly on the functional and the U, and whose real carriers often hop as small polarons."}}, "run_times": {"this_property": ["r²SCAN+U single point with band energies, 5 runs (30 atoms, 120 k-points, spin-polarised): from 54 s (bands at 74 k-points) to 2.2 min (bands at 287 k-points) on 16 vCPUs (AMD EPYC), summing to 8.7 min.", "BoltzTraP2, band interpolation and Boltzmann transport (30 atoms, 14 bands, 597 irreducible k-points): 9 s on 4 vCPUs (AMD EPYC).", "Together these used 2.3 vCPU-hours."]}}